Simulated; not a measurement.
{"formula": "La2Pt4Ge3P", "space_group": "P-4m2", "property": "Bader charges", "method": {"name": "r²SCAN, with Bader's analysis of the density", "program": "our DFT code", "known_error": "In our tests on over 100 crystals, our DFT code's and VASP's mean charges of an element differed by 0.01 e in the median, and by about 0.3 e at most, in perchlorates, where our DFT code's match a calculation with all the electrons."}, "notes": ["Sites are numbered by element in the order of the structure's list, and are given only where an element's atoms differ by 0.05 e or more.", "A Bader charge is not an oxidation state: in a salt it's usually smaller, and in an alloy it also counts how the atoms share the space.", "Our own script averages the atoms' charges, and gives any maximum of the density on a bond between two like atoms of a non-metal or metalloid to those atoms.", "Electrons between the atoms, as in an electride, count as an atom's unless the density has a maximum there.", "The values leave out spin–orbit coupling."], "structure": {"cell": {"a": 4.421, "c": 9.809}, "sites": [["La", "2g", 0, 0.5, 0.2568], ["Pt", "1a", 0, 0, 0], ["Pt", "1b", 0.5, 0.5, 0], ["Pt", "2g", 0, 0.5, 0.6126], ["Ge", "1c", 0.5, 0.5, 0.5], ["Ge", "2g", 0, 0.5, 0.8698], ["P", "1d", 0, 0, 0.5]], "relaxed_in": "r²SCAN", "starting_structure": "a calculated one from the Alexandria database"}, "values": {"mean_charges_e": {"La": 1.66, "Pt": -0.98, "Ge": 0.28, "P": -0.24}, "charges_of_unlike_sites_e": {"Pt1": -0.94, "Pt2": -0.93, "Pt3": -1.02, "Ge1": 0.31, "Ge2": 0.26}, "mean_basin_volumes_Å3": {"La": 20.8, "Pt": 22.0, "Ge": 15.4, "P": 16.1}}, "ground_state": {"method": "r²SCAN", "program": "our DFT code", "energy_above_hull_meV_per_atom": 45, "magnetic_order": "none"}, "run_times": {"this_property": ["Our DFT code, r²SCAN single point with Bader charges (10 atoms, 486 k-points): 72 s on 4 vCPUs (Intel Xeon)."]}}